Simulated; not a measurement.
{"formula": "Ga2SnTe", "space_group": "I-42d", "property": "Seebeck coefficient against doping and temperature", "of": {"carriers": "holes"}, "method": {"name": "Boltzmann equation at a constant relaxation time, on HSE06's bands with spin–orbit coupling, as our own script fitted them to its levels and r²SCAN's", "program": "The DFT code and BoltzTraP2 26.3.1", "known_error": "In our tests on 16 doped crystals with gaps under 1 eV in r²SCAN, it missed 66 measured coefficients by 20 μV/K in the median, and nine in ten by under 70."}, "notes": ["BoltzTraP2 interpolated the bands from 171 k-points that symmetry leaves distinct, and misses further points near the edges by about 2 meV.", "The undoped values hang on the gap, and the coefficient above all on the assumption that electrons and holes have the same relaxation time. At 300 and 600 K they hold only for a perfect crystal, since a real one's defects can outnumber so few carriers. At 300 K the coefficient can be tens of μV/K off, since the sums count no state over 18 kT from the Fermi level.", "Each mass is that of one parabolic band with as many holes and the same conductivity or Seebeck coefficient. Those are of the holes alone, and count the undoped crystal's own among them.", "The values without an axis are for grains of all orientations side by side.", "While one sign of carrier conducts, the coefficient depends on how the relaxation time changes with energy, and not on its length. The second set of values has scattering in proportion to the density of states, which in doped crystals missed measurements by more, nearly always falling short, and sometimes had the wrong sign.", "Doping only moves the Fermi level in the static crystal's bands, which is crude at 10²¹ per cm³. Phonon drag and polarons are left out, and whether the crystal can be so doped or so heated isn't calculated.", "The remaining notes are on the crystal's structure and ground state.", "The ground state's two gaps alone don't show whether spin–orbit coupling has inverted the bands.", "With spin–orbit coupling a gap in r²SCAN+rVV10 is usually too narrow, unless the bands are inverted, so it needn't be nearer the real one than the gap without."], "caution": "Some of these results are doubtful; see the notes after them.", "values": {"net_doping_per_cm3": [1e+18, 1e+19, 1e+20, 1e+21], "seebeck_coefficient_microvolt_per_K": {"300 K": [414, 223, 80, 33], "600 K": [512, 321, 151, 63], "900 K": [168, 382, 210, 90]}, "seebeck_coefficient_with_scattering_by_density_of_states_microvolt_per_K": {"300 K": [354, 170, 38, 9], "600 K": [304, 251, 85, 17], "900 K": [-343, 161, 126, 27]}, "seebeck_coefficient_by_axis_microvolt_per_K": {"a": {"300 K": [413, 222, 79, 34], "600 K": [510, 320, 151, 64], "900 K": [168, 382, 210, 90]}, "c": {"300 K": [416, 226, 81, 31], "600 K": [514, 323, 152, 62], "900 K": [168, 383, 209, 90]}}, "conductivity_over_relaxation_time_1e18_per_ohm_m_s": {"300 K": [0.077, 0.76, 6.8, 52], "600 K": [0.07, 0.69, 6.4, 50], "900 K": [0.11, 0.64, 6.0, 49]}, "conductivity_over_relaxation_time_by_axis_1e18_per_ohm_m_s": {"a": {"300 K": [0.077, 0.76, 6.6, 51], "600 K": [0.069, 0.68, 6.3, 50], "900 K": [0.11, 0.63, 5.9, 48]}, "c": {"300 K": [0.077, 0.76, 7.0, 52], "600 K": [0.072, 0.71, 6.6, 51], "900 K": [0.12, 0.66, 6.2, 49]}}, "undoped_seebeck_coefficient_microvolt_per_K": {"300 K": -740, "600 K": -369, "900 K": -278}, "undoped_seebeck_coefficient_with_scattering_by_density_of_states_microvolt_per_K": {"300 K": -919, "600 K": -450, "900 K": -308}, "undoped_seebeck_coefficient_by_axis_microvolt_per_K": {"a": {"300 K": -736, "600 K": -369, "900 K": -278}, "c": {"300 K": -747, "600 K": -371, "900 K": -279}}, "undoped_conductivity_over_relaxation_time_1e18_per_ohm_m_s": {"300 K": 1.8e-05, "600 K": 0.011, "900 K": 0.13}, "undoped_conductivity_over_relaxation_time_by_axis_1e18_per_ohm_m_s": {"a": {"300 K": 1.8e-05, "600 K": 0.011, "900 K": 0.13}, "c": {"300 K": 1.9e-05, "600 K": 0.012, "900 K": 0.14}}, "undoped_carriers_of_each_sign_per_cm3": {"300 K": 26000000000000.0, "600 K": 2.3e+16, "900 K": 4.2e+17}, "fermi_level_below_the_valence_band_top_eV": {"300 K": [-0.06, 0.01, 0.13, 0.44], "600 K": [-0.18, -0.05, 0.11, 0.42], "900 K": [-0.31, -0.14, 0.07, 0.41]}, "conductivity_mass_in_electron_masses": {"300 K": [0.37, 0.37, 0.42, 0.55], "600 K": [0.4, 0.41, 0.44, 0.56], "900 K": [0.44, 0.45, 0.47, 0.58]}, "seebeck_mass_in_electron_masses": {"300 K": [0.54, 0.54, 0.6, 1.1], "600 K": [0.6, 0.6, 0.67, 1.1], "900 K": [0.69, 0.69, 0.75, 1.1]}, "highest_power_factor_over_relaxation_time_1e10_W_per_m_K2_s": {"300 K": 5.7, "600 K": 20, "900 K": 40}, "doping_at_that_power_factor_per_cm3": {"300 K": 8e+20, "600 K": 9e+20, "900 K": 8e+20}, "seebeck_coefficient_at_that_power_factor_microvolt_per_K": {"300 K": 37, "600 K": 68, "900 K": 98}, "with_a_coefficient_of_at_least_100_microvolt_per_K": {"highest_power_factor_over_relaxation_time_1e10_W_per_m_K2_s": {"300 K": 4.6, "600 K": 17, "900 K": 40}, "doping_at_that_power_factor_per_cm3": {"300 K": 4e+19, "600 K": 3e+20, "900 K": 8e+20}, "seebeck_coefficient_at_that_power_factor_microvolt_per_K": {"300 K": 131, "600 K": 100, "900 K": 102}}, "gap_of_these_bands_eV": 0.56}, "structure": {"cell": {"a": 6.16, "c": 12.425}, "sites": [["Ga", "8d", 0.2319, 0.25, 0.125], ["Sn", "4a", 0, 0, 0], ["Te", "4b", 0, 0, 0.5]], "relaxed_in": "r²SCAN+rVV10", "starting_structure": "a calculated one from the Alexandria database"}, "ground_state": {"method": "r²SCAN+rVV10", "program": "dft", "energy_above_hull_meV_per_atom": 41, "magnetic_order": "none"}, "notes_on_the_results": {"notes": ["The bands are r²SCAN's, corrected by a fit to HSE06's own levels at 51 k-points. Near the edges the fit misses a point that is left out of it by about 4 meV, on average.", "The bands have a gap of 0.56 eV, against a gap of 0.21 eV in r²SCAN with spin–orbit coupling. HSE06 was made self-consistent on a thin k-mesh, which can widen a narrow gap by about 0.05 eV.", "Within 0.3 eV of their top, the valence bands have maxima at Γ (one valley, shared by 2 bands).", "The undoped crystal's own electrons and holes change the coefficient by 10 μV/K or more up to 10¹⁸ per cm³ at 900 K, and the second set's often at heavier doping and lower temperature too. Those values hang on the gap, and on giving electrons and holes the same relaxation time.", "The highest power factor is sought among the dopings of 10¹⁷ to 10²¹ per cm³ that give the coefficient the carriers' own sign, and leave the Fermi level within 0.5 eV of the gap. At 300, 600 and 900 K its coefficient is under 100 μV/K in size, so the carriers' own conduction of heat would leave a poor thermoelectric.", "The remaining notes are on the crystal's structure and ground state.", "In r²SCAN+rVV10, a gap as narrow as this crystal's is often half the real one, or less."]}, "run_times": {"this_property": ["r²SCAN single point, 2 runs (8 atoms): 5 s (36 k-points) and 19 s (144 k-points) on 4 vCPUs.", "r²SCAN single point with band energies, 3 runs (8 atoms, 5×5×5 k-mesh): from 12 s (bands at 10 k-points) to 22 s (bands at 61 k-points) on 4 vCPUs, summing to 47 s.", "r²SCAN+SOC single point with band energies, 6 runs (8 atoms, 75 k-points): from 14 s (bands at 13 k-points) to 30 s (bands at 58 k-points) on 16 vCPUs (AMD EPYC), summing to 2.1 min.", "r²SCAN+SOC single point with band energies (8 atoms, 75 k-points, bands at 5 k-points): 33 s on 4 vCPUs (AMD EPYC).", "Gaussian-process model of a hybrid's correction to the bands, 4 runs: 1 to 2 s each on 4 vCPUs (AMD EPYC), summing to 6 s.", "HSE06+SOC single point with band energies, 3 runs (8 atoms, 16 k-points, light settings): from 2.3 min to 3.9 min (both of those: bands at 14 k-points) on 16 vCPUs (AMD EPYC), summing to 9.8 min.", "BoltzTraP2, band interpolation and Boltzmann transport (8 atoms, 14 bands, 171 irreducible k-points): 9 s on 4 vCPUs (AMD EPYC).", "BoltzTraP2, band interpolation and search for valleys (8 atoms, 14 bands, 171 irreducible k-points): 6 s on 4 vCPUs (AMD EPYC).", "Together these used 3.3 vCPU-hours."]}}